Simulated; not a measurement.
{"formula": "UCm3O7", "space_group": "Cmcm", "property": "electric field gradients and quadrupole couplings", "method": {"name": "r²SCAN+U (U = 1 eV on uranium)", "program": "dft", "known_error": "In our tests on 74 crystals, none a known magnet or with a U, 83 quadrupole couplings lay typically 10% from the measured ones, but small ones can be far off, and in four salts with nearly degenerate d orbitals Fe's Mössbauer splittings were mostly 1.6 to 3 times too large."}, "notes": ["The gradients are for atoms at rest. Vzz is the tensor's principal value of largest size. A coupling is the size of eQVzz/h, for the isotope's tabulated quadrupole moment Q (Stone, IAEA, INDC(NDS)-0833, 2021). A site's number counts its element's sites in the structure's order.", "Spin–orbit coupling is left out, which can move the gradients at and beside U and Cm. In our tests it moved some heavy elements' by next to nothing, and Bi's in Bi₂Se₃ by over half.", "The gradients are those of the magnetic state, whose order, uneven filling of the orbitals or slight distortion can give a site a gradient or an asymmetry that the structure's symmetry forbids. Where it makes a site's atoms differ, the largest is given. An NQR line leaves out the hyperfine field of that order, which would split it.", "The remaining notes are on the crystal's structure and ground state.", "Nearly all the compounds of Cm from which the hull is built are copies of like elements' compounds, so a missing competing phase is likelier than usual.", "The ground state's moments on uranium are the spins alone, without the orbital moments that spin–orbit coupling brings. The real moments on uranium, and their order, may be quite different, or they may vanish.", "In our tests on UO₂, CeO₂ and CeF₃, the gap in r²SCAN+U was about 1 to 3 eV too narrow (against the measured gaps in Chen and Kaltsoyannis, J. Phys. Chem. C 126, 11426, 2022; Lukens et al., Chemical Science, 2023; and Itoh et al., Journal of Luminescence, 2009).", "With spin–orbit coupling a gap in r²SCAN+U is usually too narrow, so it needn't be nearer the real one than the gap without.", "r²SCAN+U can choose the wrong magnetic order, or give one to a crystal that really has none."], "caution": "Some of these results are doubtful; see the notes after them.", "values": {"sites": {"U": {"Vzz_1e21_V_per_m2": null}, "Cm1": {"Vzz_1e21_V_per_m2": null}, "Cm2": {"Vzz_1e21_V_per_m2": null}, "O1": {"Vzz_1e21_V_per_m2": 1.41, "asymmetry": 0.62, "Vzz_axis": "along b", "isotope": "17O", "quadrupole_coupling_size_MHz": 0.871, "highest_NQR_line_MHz": 0.246}, "O2": {"Vzz_1e21_V_per_m2": -2.16, "asymmetry": 0.59, "Vzz_axis": "along a", "isotope": "17O", "quadrupole_coupling_size_MHz": 1.34, "highest_NQR_line_MHz": 0.379}, "O3": {"Vzz_1e21_V_per_m2": -0.86, "asymmetry": 0.45, "Vzz_axis": "along a", "isotope": "17O", "quadrupole_coupling_size_MHz": 0.534, "highest_NQR_line_MHz": 0.155}, "O4": {"Vzz_1e21_V_per_m2": 1.45, "asymmetry": 0.19, "isotope": "17O", "quadrupole_coupling_size_MHz": 0.899, "highest_NQR_line_MHz": 0.268}}}, "structure": {"cell": {"a": 7.728, "b": 11.005, "c": 7.889}, "sites": [["U", "4a", 0, 0, 0], ["Cm", "4b", 0, 0.5, 0], ["Cm", "8g", 0.2332, 0.2359, 0.25], ["O", "4c", 0, 0.088, 0.25], ["O", "4c", 0, 0.3664, 0.25], ["O", "4c", 0, 0.6315, 0.25], ["O", "16h", 0.2074, 0.1241, 0.5303]], "relaxed_in": "r²SCAN+U (U = 1 eV on uranium)", "starting_structure": "a guess, made by putting other elements into another crystal's structure, with its cell estimated from like compounds, by learned potentials and a fit to DFT's volumes"}, "ground_state": {"method": "r²SCAN+U", "program": "dft", "energy_above_hull_meV_per_atom": 0, "magnetic_order": "antiferromagnetic"}, "notes_on_the_results": {"notes": ["In 10²¹ V/m², Vzz comes out as +76.6 (asymmetry 0.10) at U, −39.2 (asymmetry 0.93) at Cm1 and −34.7 (asymmetry 0.57) at Cm2. That isn't given as a value, since the f shell may be partly filled, and this calculation can't be relied on for which of its orbitals are filled.", "By Löwdin's projections, O1's p orbital along the axis of Vzz holds 1.60 electrons, and the two across it 1.61 each on average; O2's p orbital along the axis of Vzz holds 1.66 electrons, and the two across it 1.64 each on average; O4's p orbital along the axis of Vzz holds 1.61 electrons, and the two across it 1.62 each on average. These counts move charge from anions to cations, so they compare only between sites with like neighbours, and to about 0.03 electron. In our tests an imbalance of under 0.2 electron followed the gradient poorly.", "Where the asymmetry is near 1, Vzz's sign and axis say little.", "The remaining notes are on the crystal's structure and ground state.", "The electrons with a U may settle in several states, and this is the lowest that a search found in this cell."]}, "run_times": {"this_property": ["r²SCAN+U single point with electric field gradients (22 atoms, 128 k-points, spin-polarised): 4.3 min on 16 vCPUs (Intel Xeon).", "r²SCAN+U single point (22 atoms, 128 k-points, spin-polarised): 2.9 min on 16 vCPUs (Intel Xeon).", "Together these used 1.9 vCPU-hours."]}}